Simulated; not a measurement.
{"formula": "Y(OH)3", "space_group": "P6_3/m", "property": "band gap under pressure", "method": {"name": "r²SCAN, from cells of slightly less and more volume with the shape and atoms relaxed, at 0 K", "program": "dft", "known_error": "In our tests of r²SCAN on nine mostly stiff crystals without moments, the gap's dE/d ln V was on average 1.0 eV from the measured one and its dE/dP 7 meV per GPa, though a soft crystal's error per GPa can be many times that."}, "notes": ["The remaining notes are on the crystal's structure and ground state.", "The gap in r²SCAN is typically 20 to 30% too narrow, by our tests."], "caution": "The crystal's structure or ground state is in some doubt; see the notes after the results.", "structure": {"cell": {"a": 6.28, "c": 3.532}, "sites": [["Y", "2c", "1/3", "2/3", 0.25], ["O", "6h", 0.396, 0.0846, 0.25], ["H", "6h", 0.2767, 0.1381, 0.25]], "relaxed_in": "r²SCAN", "starting_structure": "a measured one from the Crystallography Open Database"}, "values": {"gap_slope_with_pressure_meV_per_GPa": 29.0, "gap_slope_with_log_volume_eV": -2.31, "least_direct_gap_slope_with_log_volume_eV": -2.31, "hydrostatic_bulk_modulus_GPa": 79.7}, "ground_state": {"method": "r²SCAN", "program": "dft", "energy_above_hull_meV_per_atom": 0, "band_gap_eV": 4.41, "magnetic_order": "none"}, "notes_on_the_results": {"notes": ["With 2% less and more volume (steps of 0.02 in ln V), and the shape and atoms relaxed, the pressure changes by +1.68 and −1.51 GPa, which is a bulk modulus of 79.7 GPa. Each 1% of volume changes a by 0.44% and c by 0.12%.", "The r²SCAN gap changes by +50 meV when squeezed and by −42 meV when stretched, so dE/d ln V is −2.31 eV and dE/dP is 29.0 meV per GPa.", "The gap stays direct, so the least direct gap has nearly the same slope.", "The remaining notes are on the crystal's structure and ground state.", "Learned potentials relaxed some other structures of this formula and put them higher, and DFT didn't calculate them, so one may still be lower."]}, "run_times": {"this_property": ["r²SCAN relaxation in a fixed cell, 5 runs (14 atoms, 396 k-points): from 5 s (4 steps) to 11 s (6 steps) on 16 vCPUs (AMD EPYC), summing to 32 s.", "r²SCAN single point with band energies, 3 runs (14 atoms, 112 k-points, bands at 53 k-points): 7 to 8 s each on 4 vCPUs (AMD EPYC), summing to 22 s.", "Together these used 10 vCPU-minutes."]}}